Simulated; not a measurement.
{"formula": "LaNb2Os2", "space_group": "I4/mmm", "property": "Mössbauer parameters", "of": {"nucleus": "189Os"}, "method": {"name": "r²SCAN", "program": "dft", "known_error": "These runs use's own PAW data, which differ from the ground state's."}, "notes": ["The parameters are for atoms at rest. Velocities are for the γ ray of 36.2 keV. The coupling is eQVzz, for the ground level's tabulated quadrupole moment Q of +860 mb (Stone, IAEA, INDC(NDS)-0833, 2021).", "The isomer shift is against a source of ¹⁸⁹Ir, from the density at the nucleus by a straight line that is fitted to the measured shifts of 5 sites. So few sites, none of them in an alloy, make the known error itself unsure, and three of them are complex ions, which we calculated in salts of our own choice. We haven't compared this nucleus's calculated couplings with measured ones.", "Spin–orbit coupling is left out, which can move the gradients at and beside Os. In our tests it moved some heavy elements' by next to nothing, and Bi's in Bi₂Se₃ by over half."], "structure": {"cell": {"a": 4.445, "c": 10.685}, "sites": [["La", "2a", 0, 0, 0], ["Nb", "4d", 0, 0.5, 0.25], ["Os", "4e", 0, 0, 0.3786]], "relaxed_in": "r²SCAN", "starting_structure": "a calculated one from the Open Quantum Materials Database"}, "values": {"sites": {"Os": {"isomer_shift_mm_per_s": -2.54, "quadrupole_coupling_mm_per_s": -17.39, "Vzz_1e21_V_per_m2": -24.4, "asymmetry": 0, "Vzz_axis": "along c (towards a neighbouring Os)"}}}, "ground_state": {"method": "r²SCAN", "program": "dft", "energy_above_hull_meV_per_atom": 0, "magnetic_order": "none"}, "notes_on_the_results": {"notes": ["By Löwdin's projections in the DFT code, Os's d orbitals hold 6.99 electrons, and dxy + dx²−y² − (dxz + dyz)/2 − dz² is −0.03, with z along the axis of Vzz. These counts move charge from anions to cations, so they compare only between sites with like neighbours, and to about 0.03 electron. A positive imbalance makes Vzz more positive, but uneven p orbitals, which aren't counted, often outweigh it."]}, "run_times": {"this_property": ["r²SCAN single point with electric field gradients (5 atoms, 3,888 k-points): 70 s on 4 vCPUs (Intel Xeon).", "r²SCAN single point with electric field gradients on a coarser k-mesh as a check (5 atoms, 1,728 k-points): 16 s on 4 vCPUs (Intel Xeon).", "r²SCAN single point (5 atoms, 864 k-points): 20 s on 4 vCPUs (Intel Xeon).", "Together these used 7.1 vCPU-minutes."]}}